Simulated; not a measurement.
{"subject": "Segregation of Al in place of Ru to the coincidence interface of RuAl(110) with N-terminated TiN(111)", "series": ["Guests in place of Ru at the coincidence interface of RuAl(110) with N-terminated TiN(111), in which the guest changes", "Al in place of Ru at the interfaces of RuAl (CsCl type), in which the other material or the faces that meet changes"], "method": "Plane-wave PAW r²SCAN, at a cutoff of 510 eV, with no spin–orbit coupling, zero-point energy or entropy. The periodic cell has 303 sites and one guest for every 1.64 nm² of the interface, 8.9 Å from its images. Its size is fixed, and its second interface, whose atoms are held, is 12.1 Å away across the RuAl. The learned potential PET-MAD proposed forms at the interface from 104 starts. r²SCAN relaxed 8 of those forms, mostly the likeliest to be lowest. The perfect crystal, in a cell of 128 sites, was searched likewise. A guest beside a vacancy wasn't tried, and a large one may lie lower there. Nor was it tried on the sites of the TiN or inside that, where it may lie lower. Relaxations ran to 0.015 eV/Å, looser than the program's default, on 3 k-points with a Gaussian smearing of 0.25 eV. Each energy is a single point on 18 k-points, at a smearing of 0.15 eV, with a search for lower electronic states, extrapolated to no smearing. In those the program solves a few k-points and interpolates to the rest, which isn't its default, and the search's trials take a coarser mesh. The other cells' meshes are about as dense. The other methods are such single points on r²SCAN's lowest structures, scaled to their own volume of RuAl: PBEsol (480 eV, lengths × 0.9975) and RPBE (480 eV, lengths × 1.0131). Neighbours are an element's atoms up to 1.25 times as far as its nearest. A segregation energy is a form's energy less that of the guest's lowest form in the perfect crystal, so a negative one means that the interface binds it. The perfect crystal's lowest form was also relaxed in r²SCAN in a cell of 432 sites. That changes its lowest energy by -0.13 eV in r²SCAN, and the segregation energies count from there. PBEsol and RPBE take r²SCAN's change. Whether the guest would dissolve or precipitate isn't tested.", "known_errors": "In our tests on 6 cases at interfaces, twice the area moved the lowest segregation energy by 0.04 eV on average (8% of the mean size, and at most 0.11 eV), and the change in the work of separation by 0.07 eV on average (8% of the mean size, and at most 0.18 eV). Harder searches on other potentials found a form over 0.05 eV lower, in the bulk or at the interface, in none of 20 random cases, and on the faces in 4 of 20. None of those tests had a compound wire or SiO2. ", "lab_check": "Too few measurements could be compared to pass or fail our segregation energies at interfaces. Against the only one, a loosely measured enthalpy at Al's interface with Al₂O₃, r²SCAN bound the guest too weakly, by 57% of the measured size.", "clean_interface": {"method": "r²SCAN", "surface_cells_of_wire_and_partner": [13, 21], "angle_between_their_shortest_lattice_vectors_deg": 11.3, "wire_strain_percent": 0, "partner_principal_strains_percent": [1.7, -1.2], "wire_thickness_A": 12.1, "partner_thickness_A": 8.9, "wire_atoms_in_a_full_layer": 26, "wire_atoms_added_at_the_interface": 0, "wires_outer_layers": [{"atoms": 26, "spacing_from_the_partners_first_layer_A": 1.68}], "pairs_across_the_interface": {"Al-N": {"shortest_A": 1.88, "within_2.3_A": {"pairs_per_nm2": 9.2, "mean_A": 2.01}}, "Al-Ti": {"shortest_A": 2.77, "within_3.37_A": {"pairs_per_nm2": 12.8, "mean_A": 3.13}}, "Ru-N": {"shortest_A": 1.94, "within_2.6_A": {"pairs_per_nm2": 14.1, "mean_A": 2.15}}, "Ru-Ti": {"shortest_A": 2.65, "within_3.67_A": {"pairs_per_nm2": 20.2, "mean_A": 3.22}}}, "work_of_separation_J_m2": 2.64, "work_of_parting_one_layer_within_the_wire_J_m2": 4.56, "found_by": "learned potentials' searches over translations and the number of the wire's formula units, with the lowest forms relaxed in r²SCAN. The orientation and termination were chosen, and the interface was kept sharp."}, "in_the_perfect_crystal": [{"form": "in place of Ru", "r²SCAN": {"site_without_the_guest": {"neighbours": "8 Al at a mean 2.58 Å and 6 Ru at a mean 2.98 Å", "Voronoi_volume_A3": 13.3}, "guest_to_neighbours_A": {"Al": [2.72, 2.72, 2.72, 2.72, 2.72, 2.72, 2.72, 2.72], "Ru": [2.88, 2.88, 2.88, 2.88, 2.88, 2.88]}, "guest_Voronoi_volume_A3": 14.4, "largest_move_of_the_host_A": 0.14, "guest_Bader_charge_e": 0.66}}], "at_the_interface": [{"form": "in place of Ru, 0.7 Å from the plane", "such_places_per_nm2": 0.61, "r²SCAN": {"site_without_the_guest": {"neighbours": "2 N at a mean 2.10 Å, 6 Al at a mean 2.64 Å and 1 Ti at a mean 2.74 Å", "Voronoi_volume_A3": 12.1}, "guest_to_neighbours_A": {"N": [1.98, 1.98], "Al": [2.64, 2.68, 2.71, 2.71, 2.71, 2.74], "Ru": [2.71, 2.77, 3.1, 3.22]}, "guest_Voronoi_volume_A3": 11.9, "largest_move_of_the_host_A": 0.28, "guest_Bader_charge_e": 2.02, "segregation_energy_eV": -1.21}}, {"form": "in place of Ru, 0.6 Å from the plane", "such_places_per_nm2": 0.61, "r²SCAN": {"site_without_the_guest": {"neighbours": "3 N at a mean 2.25 Å and 6 Al at a mean 2.67 Å", "Voronoi_volume_A3": 12.2}, "guest_to_neighbours_A": {"N": [1.97, 2.0], "Al": [2.67, 2.7, 2.7, 2.72, 2.73, 2.81]}, "guest_Voronoi_volume_A3": 12.0, "largest_move_of_the_host_A": 0.27, "guest_Bader_charge_e": 1.92, "segregation_energy_eV": -1.03}}, {"form": "in place of Ru, 0.9 Å from the plane", "such_places_per_nm2": 0.61, "r²SCAN": {"site_without_the_guest": {"neighbours": "1 N at a mean 1.98 Å and 6 Al at a mean 2.59 Å", "Voronoi_volume_A3": 12.8}, "guest_to_neighbours_A": {"N": [1.89]}, "guest_Voronoi_volume_A3": 13.2, "largest_move_of_the_host_A": 0.2, "guest_Bader_charge_e": 1.65, "segregation_energy_eV": -0.96}}, {"form": "in place of Ru, 0.9 Å from the plane", "such_places_per_nm2": 0.61, "r²SCAN": {"site_without_the_guest": {"neighbours": "1 N at a mean 1.94 Å and 6 Al at a mean 2.58 Å", "Voronoi_volume_A3": 12.6}, "guest_to_neighbours_A": {"N": [1.88]}, "guest_Voronoi_volume_A3": 13.0, "largest_move_of_the_host_A": 0.16, "guest_Bader_charge_e": 1.69, "segregation_energy_eV": -0.91}}, {"form": "in place of Ru, 0.7 Å from the plane", "such_places_per_nm2": 0.61, "r²SCAN": {"site_without_the_guest": {"neighbours": "2 N at a mean 2.16 Å, 6 Al at a mean 2.64 Å and 3 Ti at a mean 3.11 Å", "Voronoi_volume_A3": 12.4}, "guest_off_that_site_A": 0.45, "guest_to_neighbours_A": {"N": [1.95, 1.96, 2.08], "Al": [2.6, 2.67, 2.69, 2.88, 2.93, 3.03]}, "guest_Voronoi_volume_A3": 11.8, "largest_move_of_the_host_A": 0.19, "guest_Bader_charge_e": 1.99, "segregation_energy_eV": -0.9}}, {"form": "in place of Ru, 0.9 Å from the plane", "such_places_per_nm2": 0.61, "r²SCAN": {"site_without_the_guest": {"neighbours": "1 N at a mean 1.97 Å and 6 Al at a mean 2.58 Å", "Voronoi_volume_A3": 12.7}, "guest_to_neighbours_A": {"N": [1.88], "Al": [2.59, 2.62, 2.68, 2.71, 2.79, 2.8]}, "guest_Voronoi_volume_A3": 13.1, "largest_move_of_the_host_A": 0.22, "guest_Bader_charge_e": 1.76, "segregation_energy_eV": -0.68}}, {"form": "in place of Ru, 0.7 Å from the plane (the tightest site)", "such_places_per_nm2": 0.61, "r²SCAN": {"site_without_the_guest": {"neighbours": "3 N at a mean 2.24 Å, 6 Al at a mean 2.63 Å, 1 Ti at a mean 2.65 Å and 4 Ru at a mean 3.00 Å", "Voronoi_volume_A3": 11.9}, "guest_to_neighbours_A": {"N": [1.98, 2.06, 2.45], "Al": [2.62, 2.63, 2.67, 2.72, 2.82, 2.86], "Ti": [2.68]}, "guest_Voronoi_volume_A3": 11.9, "largest_move_of_the_host_A": 0.25, "guest_Bader_charge_e": 1.88, "segregation_energy_eV": -0.54}}, {"form": "in place of Ru, 2.9 Å from the plane (the roomiest site)", "such_places_per_nm2": 0.61, "r²SCAN": {"site_without_the_guest": {"neighbours": "8 Al at a mean 2.59 Å and 6 Ru at a mean 2.97 Å", "Voronoi_volume_A3": 13.3}, "guest_to_neighbours_A": {"Ru": [2.62, 2.69, 2.82, 2.92, 2.92, 3.02], "Al": [2.69, 2.7, 2.72, 2.73, 2.75, 2.76, 2.77, 2.79]}, "guest_Voronoi_volume_A3": 14.2, "largest_move_of_the_host_A": 0.37, "guest_Bader_charge_e": 1.33, "segregation_energy_eV": -0.1}}], "lowest_form": {"segregation_energy_eV": {"r²SCAN": -1.21, "PBEsol": -1.36, "RPBE": -1.15}, "agreement": "The methods agree on the sign. In r²SCAN, PBEsol and RPBE the interface binds the guest. They span 0.21 eV, or 15% of the largest."}, "cohesion": {"method": "The cell is parted between its two materials by 13 Å of vacuum, with a dipole correction, and relaxed. The change in the work of separation is the guest's energy on the faces less that in its lowest form at the interface (Rice and Wang's measure), so a positive one strengthens it and a negative one embrittles it. This is ideal brittle parting, with no plasticity, and it matters only as far as the guest gathers there. r²SCAN relaxed 3 of the potential's forms on the faces. The two materials stay joined at the cell's second interface.", "lab_check": "This sort missed its lab check, of the sign of a guest's effect on adhesion. With the guest in the lowest form that counted on either face, r²SCAN (in some cases r²SCAN+rVV10) had the right sign in 12 of 13 cases where it lowers a measured adhesion, and in 6 of 11 where it raises one (3 of 11 before we found values on oxides' faces unsound, and stopped counting them). With the guest kept on the wire's face those were 9 of 13 and 9 of 11. Most of the measurements are loose, and a bare face can be far more reactive than a real one.", "doubts": ["Some of these results are doubtful; see the notes after them."], "with_the_guest_on_the_face_of_the_wire": {"form": "in place of Ru, in the outermost plane of the face of RuAl", "r²SCAN": {"site_without_the_guest": {"neighbours": "6 Al at a mean 2.58 Å and 4 Ru at a mean 2.98 Å"}, "guest_to_neighbours_A": {"Al": [2.7, 2.71, 2.73, 2.73, 2.74, 2.74], "Ru": [2.8, 2.8, 2.96, 2.97]}, "largest_move_of_the_host_A": 0.19, "guest_Bader_charge_e": 0.61, "change_in_work_function_eV": -0.02, "segregation_energy_eV": -0.96}, "change_in_work_of_separation_eV_per_guest": {"r²SCAN": 0.25, "PBEsol": 0.25, "RPBE": 0.24}, "at_this_coverage": {"r²SCAN": {"J_m2": 0.02, "percent_of_the_clean_work": 0.9}}, "agreement": "The methods agree on the sign. In r²SCAN, PBEsol and RPBE it raises the work of this parting, which isn't the easiest. They span 0.01 eV, or 4% of the largest."}, "with_the_guest_on_the_face_of_the_other_material": {"form": "0.9 Å beyond the outermost plane of the face of TiN, with one Ru site left empty on the other face", "r²SCAN": {"site_without_the_guest": {"neighbours": "6 Al at a mean 2.58 Å and 4 Ru at a mean 2.98 Å"}, "guest_to_neighbours_A": {"N": [1.82, 1.82, 1.83]}, "largest_move_of_the_host_A": 0.29, "guest_Bader_charge_e": 2.35, "change_in_work_function_eV": -0.97, "segregation_energy_eV": -1.46}, "change_in_work_of_separation_eV_per_guest": {"r²SCAN": -0.25, "PBEsol": -0.68, "RPBE": -0.07}, "at_this_coverage": {"r²SCAN": {"J_m2": -0.02, "percent_of_the_clean_work": -0.9}}, "agreement": "The methods agree on the sign. In r²SCAN, PBEsol and RPBE it lowers the work of separation of the interface. They span 0.61 eV, or 90% of the largest."}, "notes_on_the_results": {"doubts": ["In r²SCAN, on the faces, the cell without the guest is magnetic, which may be an artefact."]}}, "structure": {"about": "The lowest form at the interface, relaxed in r²SCAN, in Å, from the guest outwards. The interface is normal to z.", "cell": [[-2.983, 8.436, 0.0], [-17.896, -4.218, 0.0], [0.043, -0.632, 20.997]], "atoms": "Al 0.00 0.00 0.00; N 1.40 -0.41 1.33; N -1.37 0.42 1.37; Al -1.62 2.09 0.06; Al 1.64 -2.12 0.07; Ru 0.02 1.91 -1.91; Al -1.56 -2.21 -0.07; Al 1.64 2.16 -0.08; Al -1.59 -0.05 -2.19; Al 1.65 -0.04 -2.18; Ru 0.05 -2.00 -1.92; Ti -0.13 -0.80 2.69; N -0.52 -2.54 1.56; N 0.57 2.55 1.55; Ru -3.09 -0.14 0.09; Ru 3.21 0.08 0.18; Ti 1.86 1.45 2.67; Ti -1.08 2.03 2.74; N 0.21 0.87 3.91; Ru 0.08 4.12 0.04; Ti -3.09 -0.18 2.73; Ru -2.94 2.07 -2.04; Ti 2.82 -1.39 2.69; Ru 0.03 -4.18 0.05; Ru 3.03 -2.14 -2.00; Ru 0.03 -0.05 -4.21; N -3.47 -1.82 1.55; N -2.41 3.04 1.65; Ru 3.03 2.04 -2.13; Ru -2.96 -2.16 -2.13; N 2.51 -3.02 1.60; N 3.48 1.97 1.48; N -1.77 -1.32 3.92; N 1.21 -1.93 3.91; Ti 0.82 -3.63 2.64; Ti -2.16 -3.02 2.68; N -4.44 0.96 1.48; Al -1.45 2.06 -4.19; Al 1.49 4.14 -2.13; N 4.57 -0.93 1.49; Al -1.46 4.19 -2.07; Al 1.50 2.05 -4.21; Al -4.47 2.07 -0.14; Al 1.53 -2.15 -4.17; Al -1.45 -2.15 -4.21; Al -1.42 -4.23 -2.16; Al -4.46 -0.06 -2.18; Al -4.44 -2.22 -0.12; Al 4.55 -0.06 -2.13; N 3.19 0.30 3.87; Al 4.57 2.13 -0.19; N -2.77 1.48 3.96; Al 4.56 -2.23 -0.02; Ti 0.88 4.27 2.64; Ru 3.07 4.16 -0.10; Ru -2.97 -0.05 -4.27; Ru -2.93 -4.32 -0.07; Ru 3.04 -0.06 -4.26; Ti 1.50 -0.23 5.14; Ti -1.44 0.37 5.16; N 2.19 3.10 3.92; N -0.78 3.71 3.93; Ti 4.85 0.84 2.56; Ti -4.11 2.62 2.74; N -2.45 -4.75 1.77; Ti -0.44 -2.44 5.15; Ti 0.53 2.53 5.12; N 2.55 4.87 1.68; N -0.78 -4.13 3.96; Ru 0.02 4.16 -4.19; Ru -5.91 -0.08 0.01; Ti 3.86 3.70 2.68; Ru 0.06 -4.26 -4.21; Ru 6.03 -0.04 0.16; N -4.74 -0.69 3.98; N 4.18 -2.50 3.94; Ti -5.11 -2.38 2.80; N -0.11 -0.76 6.36; Al -4.41 2.07 -4.24; Ti -3.41 -1.82 5.18; Ti 2.55 -3.05 5.14; Ti 3.53 1.95 5.10; Al 1.51 -0.06 -6.34; N -3.76 -3.53 4.00; Al -1.46 -0.06 -6.36; Al -4.45 -2.17 -4.26; Al 4.52 2.05 -4.25; Al 4.51 -2.17 -4.21; Ti -2.45 3.15 5.18; Al 4.53 4.16 -2.24; Al -4.42 -4.28 -2.26; Ru -5.91 2.06 -2.16; Ru 0.03 2.06 -6.33; Ru 3.00 4.16 -4.26; Ti -6.07 0.42 2.72; Ru 0.03 -2.17 -6.31; Ru -5.95 -2.18 -2.12; Ru 5.99 -2.16 -2.10; Ru -2.92 -4.26 -4.28; Ru 6.05 2.04 -2.14; N 1.86 1.43 6.33; Ti 5.82 -1.98 2.78; N -6.42 -1.29 1.66; N -1.11 2.02 6.39; N 6.53 1.43 1.61; Ti -4.40 0.96 5.20; Ti 4.51 -0.82 5.15; N 5.17 2.48 3.96; N -5.44 -4.00 1.76; N 2.86 -1.38 6.34; N -3.08 -0.15 6.39; N 5.51 4.19 1.77; Ti -4.15 -5.20 2.63; Ru -5.85 -4.28 -0.15; Ru -2.93 2.06 -6.34; Ru 5.98 4.18 -0.12; Ru -5.92 -0.06 -4.27; Ru 2.99 2.05 -6.34; N -5.75 2.09 4.01; N 6.19 -0.27 3.92; Ru 3.03 -2.17 -6.32; Ru -2.95 -2.17 -6.37; N 0.88 -3.58 6.37; N -2.10 -2.97 6.40; Ru 6.01 -0.06 -4.25; Ti -2.43 -4.66 5.22; Ti 2.52 4.79 5.16; Al -7.40 2.02 -0.17; N 0.87 4.26 6.34; Al -7.38 -0.05 -2.18; Al -7.38 -2.20 0.07; Ti 0.21 0.91 7.67; Al -1.44 4.17 -6.35; Al 1.51 4.16 -6.37; N -7.43 1.49 1.67; Al 7.48 2.08 -0.06; Al -4.43 -0.06 -6.39; Al -1.44 -4.28 -6.36; Al 7.50 -0.07 -2.17; Al 4.52 -0.06 -6.38; Al 7.51 -2.20 -0.18; N 7.58 -1.39 1.53; N 4.20 5.33 3.97; Ti -1.75 -1.30 7.64; Ti 6.86 3.10 2.70; N 4.85 0.86 6.34; Ti 1.26 -1.91 7.73; N -4.09 2.65 6.43; Ti -2.77 1.52 7.63; Ti 3.18 0.31 7.62; N 3.86 3.65 6.35; Ti 7.86 0.25 2.63; Ti -6.39 -1.21 5.24; N -6.73 -2.93 4.03; Ti 6.52 1.36 5.15; Ti 2.18 3.09 7.55; Ru 0.01 -0.05 -8.46; Ti -0.75 3.71 7.57; Ru 6.01 4.15 -4.29; Ru -5.94 -4.27 -4.30; N -5.07 -2.39 6.43; Ti -5.42 -4.06 5.22; Ti 5.51 4.20 5.22; Ti -8.04 -1.75 2.82; N -7.72 -0.09 4.04; Ti 5.86 5.86 2.72; Ti -0.73 -4.10 7.70; Al 1.50 -2.16 -8.35; Al -1.46 2.06 -8.43; Al -7.41 2.06 -4.27; Al 1.47 2.05 -8.44; N 1.57 -0.18 8.67; Al -7.41 -2.17 -4.26; Al -1.48 -2.17 -8.43; Ti -7.10 -4.57 2.59; Al 4.48 4.15 -6.38; N -6.06 0.45 6.44; Al -7.45 -4.28 -2.20; Al -4.44 -4.28 -6.39; N 5.84 -2.00 6.39; Al 7.49 -2.18 -4.25; Al 7.53 2.05 -4.25; Al 7.54 4.16 -2.23; Ru -5.92 2.05 -6.36; N -0.42 -2.37 8.61; Ru -8.95 -0.08 -0.09; Ru 6.00 2.05 -6.35; Ru 8.98 -0.04 -0.02; Ru -5.91 -2.18 -6.40; Ti -4.74 -0.71 7.61; Ru 6.00 -2.17 -6.36; Ru 3.00 -0.07 -8.49; N -1.42 0.39 8.91; N -5.74 -5.73 4.02; Ru -2.97 -0.05 -8.55; N 0.56 2.63 8.72; Ti -7.36 1.56 5.22; N -8.39 -3.31 1.69; Ti 4.21 -2.52 7.77; N -4.08 -5.18 6.45; Ti 7.52 -1.45 5.19; Ti -3.70 -3.49 7.74; N 8.17 1.91 4.03; Ru -8.88 -2.16 -2.09; Ru -8.90 2.06 -2.15; N 7.18 4.71 4.02; Ru 0.05 4.18 -8.52; Ru 9.00 -2.17 -2.15; N 2.56 -3.10 8.61; Ru 0.03 -4.28 -8.49; Ti -9.05 1.03 2.75; N 3.52 2.02 8.62; N -3.45 -1.72 8.72; N -9.38 -0.69 1.75; Ti 5.17 2.47 7.68; N -2.40 3.16 8.79; Al -4.40 2.05 -8.43; N 4.49 -0.76 8.60; Al 4.48 2.04 -8.40; Al -7.39 -0.06 -6.39; Ti -5.74 2.12 7.66; Ti 6.17 -0.30 7.63; Al 4.54 -2.17 -8.44; Al -4.42 -2.18 -8.50; Al 7.50 -0.06 -6.39; Ru -8.89 -0.06 -4.28; N -7.37 -6.33 1.76; N 6.86 3.07 6.41; Ru 2.98 4.15 -8.54; Ru 8.99 -0.06 -4.28; Ru -2.96 -4.31 -8.50; N -4.43 0.88 8.90; N 9.17 -0.89 3.98; N 7.84 0.23 6.39; N 2.52 4.65 8.69; N -2.38 -4.55 8.82; Ru -5.90 -0.03 -8.53; Ru 6.01 -0.07 -8.51; Ti -8.38 -3.45 5.21; N -8.05 -1.79 6.44; Ru 0.01 1.45 10.39; Al -1.46 -0.06 -10.48; Al 1.48 -0.01 -10.48; Al -10.38 2.07 -0.13; N -7.06 -4.61 6.43; Al 7.50 6.26 -4.28; Ti -6.72 -2.95 7.75; Al 7.50 4.15 -6.38; Al -7.41 -4.29 -6.40; Ru -2.91 1.48 10.27; Ti -9.39 -0.62 5.27; Ru 0.02 -2.76 10.46; N 6.52 1.37 8.61; Ti -7.74 -0.13 7.69; N -6.41 -1.25 8.81; Ti 7.15 -3.12 7.73; Al 1.53 3.56 10.29; Ru 3.10 1.45 10.47; Ti -7.39 -6.28 5.22; N -5.36 -4.09 8.79; Ru 2.91 -2.17 -10.48; Ru -2.92 -2.84 10.36; Ru -8.90 2.04 -6.38; Ti -5.70 -5.72 7.69; N 5.50 4.14 8.78; Al -1.47 3.56 10.47; N -9.05 1.04 6.48; Ru 5.99 4.14 -8.50; Ru 9.01 2.04 -6.37; Ru 8.98 -2.18 -6.38; N 8.83 -2.61 6.45; Al -4.35 -0.69 10.36; Ru -5.92 -4.31 -8.56; Ti 8.18 1.85 7.70; Al -1.49 -4.25 -10.48; Al -7.42 2.05 -8.45; Al -7.38 -2.18 -8.47; Al 4.54 -0.71 10.49; Al 7.52 2.04 -8.40; Al 7.50 -2.19 -8.47; N 7.40 -1.44 8.78; N -7.33 1.59 8.81; Ti 7.15 4.71 7.80; Al 4.59 3.50 10.45; Ti 9.18 -0.92 7.63; Ru -5.90 1.49 10.32; Ru -5.91 -2.79 10.36; Ru -8.88 -0.05 -8.49; Ru 6.06 2.03 -10.49; Al -4.45 -4.88 10.44; Ru 6.10 -2.82 10.37; Ru 9.02 -0.10 -8.53; N -8.40 -3.53 8.69; Al -7.35 -0.10 -10.50; N -9.35 -0.62 8.85; Al 7.53 -0.05 -10.48; Al 7.49 6.25 -8.47; N -7.40 -6.18 8.90; Ru 6.13 5.54 10.28; Al 7.53 4.10 -10.44; Ru -8.80 1.32 10.22; Al -7.38 -4.89 10.41; Ru 9.03 1.42 10.47"}, "run_times": ["relaxations with the learned potential PET-MAD, which propose the guest's sites, 3 runs (128 to 303 atoms): 125 to 1,208 s each on 16 vCPUs (AMD EPYC).", "r²SCAN relaxation, 3 runs (128 atoms): 70 to 171 s each on 8 vCPUs (AMD EPYC, Intel Xeon).", "r²SCAN single point, with a search for lower electronic states, in the DFT code, 12 runs (128 to 303 atoms): 28 to 233 s each on one H200.", "PBEsol stresses of the perfect crystal, for its lattice, in the DFT code (2 atoms): 5 s on 16 vCPUs (AMD EPYC).", "PBEsol single point, with a search for lower electronic states, in the DFT code, 6 runs (128 to 303 atoms): 21 to 76 s each on one H200.", "RPBE stresses of the perfect crystal, for its lattice, in the DFT code (2 atoms): 5 s on 16 vCPUs (AMD EPYC).", "RPBE single point, with a search for lower electronic states, in the DFT code, 5 runs (128 to 303 atoms): 28 to 70 s each on one H200.", "RPBE single point, with a search for lower electronic states, in the DFT code, 2 runs (128 to 303 atoms): 24 to 69 s each on one H100.", "r²SCAN relaxation, 9 runs (303 atoms): 464 to 1,020 s each on 16 vCPUs (AMD EPYC, Intel Xeon).", "r²SCAN relaxation, 3 runs (303 to 432 atoms): 12 to 39 s each on one H100.", "r²SCAN single point, with a search for lower electronic states, in the DFT code (303 atoms): 1,248 s on 32 vCPUs (AMD EPYC).", "r²SCAN single point, with a search for lower electronic states, in the DFT code, 5 runs (128 to 432 atoms): 33 to 202 s each on one H100.", "r²SCAN relaxation, 3 runs (303 atoms): 24 to 37 s each on one H200.", "r²SCAN relaxation (303 atoms): 553 s on 32 vCPUs (Intel Xeon).", "PBEsol single point, with a search for lower electronic states, in the DFT code (303 atoms): 67 s on one H100."]}